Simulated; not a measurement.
{"formula": "Fe5O7", "space_group": "Cm", "property": "vacancy", "of": {"defect": "O vacancy", "charge": 0}, "method": {"name": "r²SCAN+U (U = 2.5 eV on Fe) supercell, relaxed in a fixed cell", "program": "dft", "known_error": ""}, "notes": ["Those differ slightly, which adds to the error of any difference between the runs, and can by itself fail a check.", "Only the neutral defect was calculated, though in a crystal with a gap a charged one may cost less.", "An element's sites are numbered in the order in which the structure lists them.", "The remaining notes are on the crystal's structure and ground state.", "In our tests on oxides, the gap in r²SCAN with a U missed measured ones by 0.5 eV on average, and was about as often too wide as too narrow.", "r²SCAN+U can choose the wrong magnetic order, or give one to a crystal that really has none.", "With a U, an order of the d orbitals can distort a crystal far more than it really does."], "structure": {"cell": {"a": 9.618, "b": 2.882, "c": 8.766, "beta": 105.07}, "sites": [["Fe", "2a", 0, 0, 0], ["Fe", "2a", 0.1067, 0, 0.4027], ["Fe", "2a", 0.217, 0, 0.826], ["Fe", "2a", 0.4116, 0, 0.5965], ["Fe", "2a", 0.8072, 0, 0.222], ["O", "2a", 0.0619, 0, 0.6267], ["O", "2a", 0.1435, 0, 0.1956], ["O", "2a", 0.369, 0, 0.0423], ["O", "2a", 0.4572, 0, 0.3697], ["O", "2a", 0.6068, 0, 0.9084], ["O", "2a", 0.7631, 0, 0.4692], ["O", "2a", 0.844, 0, 0.7706]], "relaxed_in": "r²SCAN+U (U = 2.5 eV on Fe)", "starting_structure": "a calculated one from the Materials Project"}, "values": {"formation_energy_with_its_atom_put_in_its_element_eV": null, "element_as": null, "change_of_net_moment_muB": null}, "ground_state": {"method": "r²SCAN+U", "program": "dft", "energy_above_hull_meV_per_atom": 126, "magnetic_order": "ferrimagnetic"}, "notes_on_the_results": {"notes": ["Its energy isn't settled. It changes how the orbitals are filled over 5.0 Å away, so the supercell has left the crystal's state. In a supercell of 96 atoms that repeats every 10.5 Å, the calculation gave 3.04 eV for the vacancy on O4, against O₂'s fitted energy. The vacancy is set against the supercell relaxed without it, which lies 0.07 eV under the undistorted crystal. The cell's net moment changed by +2.00 μB. A lone vacancy's energy in this crystal may be very different, so nothing here counts as a value. A learned potential (PET-OMat) gave DFT its first guess.", "The remaining notes are on the crystal's structure and ground state.", "The crystal's relaxation began in space group C2/m with 12 atoms in the primitive cell, and didn't keep that symmetry."]}, "run_times": {"this_property": ["The learned potential PET-OMat, relaxations of a supercell with a vacancy (95 atoms, 7 defect positions): 65 s on 16 vCPUs (Intel Xeon).", "r²SCAN+U relaxation in a fixed cell, 15 runs (95 atoms, 12 k-points, spin-polarised): from 6.1 min (8 steps) to 53 min (23 steps) on 16 vCPUs (AMD EPYC), summing to 4.7 h.", "r²SCAN+U relaxation in a fixed cell, 4 runs (12 k-points, spin-polarised): from 9.9 min (96 atoms, 8 steps) to 15 min (95 atoms, 6 steps) on 16 vCPUs (AMD EPYC), summing to 50 min.", "r²SCAN+U single point (12 atoms, 96 k-points, spin-polarised): 38 s on 4 vCPUs (AMD EPYC).", "r²SCAN+U single point (12 atoms, 384 k-points, spin-polarised): 32 s on 16 vCPUs (AMD EPYC).", "r²SCAN+U relaxation in a fixed cell (95 atoms, 12 k-points, spin-polarised, 7 steps): 74 min on 16 vCPUs (AMD EPYC).", "r²SCAN+U relaxation in a fixed cell, 4 runs (95 atoms, 12 k-points, spin-polarised): from 2.0 h (7 steps) to 2.6 h (9 steps) on 32 vCPUs (AMD EPYC), summing to 9.1 h.", "r²SCAN+U relaxation in a fixed cell, with its SCF unconverged, 5 runs (95 atoms, 12 k-points, spin-polarised): from 26 min to 80 min (7 steps) on 16 vCPUs (AMD EPYC), summing to 3.9 h.", "r²SCAN+U single point, 2 runs (48 k-points, spin-polarised): 6.7 min (95 atoms) and 26 min (96 atoms) on 16 vCPUs (AMD EPYC).", "Together these used 469 vCPU-hours.", "Its runs, timed or not, include those on the perfect crystal, but not any shared ones behind its element's energy."]}}